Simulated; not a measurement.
{"formula": "BaY2Mg9", "space_group": "R-3m", "property": "magnetic moments under pressure", "method": {"name": "r²SCAN, from cells of slightly less and more volume with the shape and atoms relaxed, at 0 K", "program": "dft", "known_error": "In our tests of r²SCAN on three strongly magnetic metals, the net moment's fall with pressure was within 12% of the measured one in two of them, but three times too small in YFe₂, and in 29 crystals whose d ln m/d ln V was 1 or more, another meta-GGA found no magnetic order in half, and typically differed by a factor of two in the rest."}, "caution": "The crystal's structure or ground state is in some doubt; see the notes after the results.", "values": {"log_moment_slope_with_log_volume": 2.83, "hydrostatic_bulk_modulus_GPa": 36.2}, "structure": {"cell": {"a": 6.186, "c": 29.886}, "sites": [["Ba", "3a", 0, 0, 0], ["Y", "6c", 0, 0, 0.1483], ["Mg", "3b", 0, 0, 0.5], ["Mg", "6c", 0, 0, 0.3345], ["Mg", "18h", 0.1637, 0.8363, 0.2471]], "relaxed_in": "r²SCAN", "starting_structure": "a calculated one from the Alexandria database"}, "ground_state": {"method": "r²SCAN", "program": "dft", "energy_above_hull_meV_per_atom": 11, "magnetic_order": "ferromagnetic", "kind_of_order_is_decided_in_this_method": false}, "notes_on_the_results": {"notes": ["With 2% less and more volume (steps of 0.02 in ln V), and the shape and atoms relaxed, in the same magnetic order, the pressure changes by +0.75 and −0.70 GPa, which is a bulk modulus of 36.2 GPa. Each 1% of volume changes a by 0.34% and c by 0.31%.", "The integral of the spin density's size, which is 0.08 μB per atom, changes by −5.68% when squeezed and by +5.64% when stretched, so d ln m/d ln V is 2.83. The net moment changes by +0.031 and −0.029 μB per formula unit.", "The remaining notes are on the crystal's structure and ground state.", "The magnetic order is undecided, since a rougher run with opposed spins, which are slight within the atomic spheres, ended near or below parallel spins and wasn't followed up. DFT often gives a metal weak moments that the real one lacks, so this one's may not be real."]}, "run_times": {"this_property": ["r²SCAN relaxation in a fixed cell, 5 runs (12 atoms, 256 k-points, spin-polarised): from 24 s (1 step) to 45 s (3 steps) on 16 vCPUs (AMD EPYC), summing to 3.0 min."]}}